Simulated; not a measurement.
{"material": "amorphous Si₄₇Y₃₁Al₂₂ oxide", "family": "silicate glasses and oxynitrides", "design": {"base": "Si", "second": "Al", "second_percent": 22, "third": "Y", "third_percent": 31, "fourth": null, "fourth_percent": 0, "nitrogen": 0}, "nominal_atomic_percent": {"Al": 8.04, "O": 63.44, "Si": 17.18, "Y": 11.33}, "method": "One cell of this glass, which learned potentials quenched from the melt and DFT then relaxed. One cell's values scatter about the glass's. Springs kept the hot anions from pairing. So fast a quench leaves more disorder than a real glass has, and the composition may really crystallise or unmix. VASP then calculated the cells in r²SCAN+rVV10 at one k-point, without spin. A cell counts as relaxed if no force is over 0.15 eV/Å. A learned potential proposes how the ions follow a strain or a field, and directions in which it slides are pinned. That can leave one cell's modulus a fifth too high. The moduli are Voigt's averages, an upper bound. Neighbours are counted within 1.32 times the cation's usual distance to its three nearest anions, and their means are over the cations. The mean bond length averages each kind of bond's median. The formation energy is from the elements' crystals and molecules, whose runs had their own cutoff and k-meshes, with no correction. The electrons' responses are plain r²SCAN's. The spectrum is of independent electrons on a finer mesh, with the empty bands raised by HSE06's shift. Tauc's line is fitted where α is 30,000 to 200,000 per cm, and no gap is given where it ends well below the cells' lowest transitions. The index is at 633 nm, from ε∞ in a finite field, with that spectrum's dispersion.", "check_against_measurements": {"summary": "Against measurements on dense films and bulk glasses of oxides and oxynitrides, this method's mean error, and its root-mean-square error in a change, were: density 1% low and 5% (45 cases); Young's modulus 18% low and 21% (29 cases); index 1% high and 3% (34 cases); dielectric constant κ 3% low and 37% (76 cases); Tauc gap 13% low and 23% (31 cases, and 1 with no value). Over amorphous materials of all sorts, they were 1% high and 2% for 50 bond lengths, and 1% high and 13% for 53 coordination numbers. No formation energy or thermal conductivity was compared.", "properties": {"density": {"bar": "met", "least_change_taken_as_resolved": "12%"}, "Young's modulus": {"bar": "missed, with an error in a change of 21% (23% among films), against a bar of 11% and 64% for predicting no change", "least_change_taken_as_resolved": "26%"}, "refractive index": {"bar": "missed, with an error in a change of 4.1% among films, against a bar of 3.5% and 19% for predicting no change", "least_change_taken_as_resolved": "7%"}, "dielectric constant κ": {"bar": "missed, with an error in a change of 37% (45% among films), against a bar of 15% and 90% for predicting no change", "least_change_taken_as_resolved": "45%"}, "Tauc gap": {"bar": "missed, with an error in a change of 23%, against a bar of 9% and 39% for predicting no change", "least_change_taken_as_resolved": "26%"}, "mean bond length": {"bar": "missed, with an error in a change of 2.7% among films, against a bar of 2% and 22% for predicting no change", "least_change_taken_as_resolved": "4%"}, "mean coordination number": {"bar": "missed, with an error in a change of 13% (15% among films), against a bar of 10% and 69% for predicting no change", "least_change_taken_as_resolved": "17%"}}}, "atoms_in_the_cell": {"Al": 8, "O": 66, "Si": 18, "Y": 12}, "density_g_per_cm3": 3.424, "youngs_modulus_gpa": 81.873, "mean_coordination": 4.816, "mean_bond_length_angstrom": 1.953, "formation_energy_ev_per_atom": -3.282, "static_dielectric_constant": 8.481, "refractive_index": 1.684, "tauc_gap_ev": 6.166, "bulk_modulus_gpa": 68.662, "shear_modulus_gpa": 31.459, "electronic_dielectric_constant": 2.786, "hse06_gap_between_levels_at_gamma_ev": 5.241, "failures": [], "structure_from_the_learned_potential": {"cubic_cell_side_angstrom": 11.149, "positions_angstrom": {"Al": [[0.209, 1.069, 0.326], [1.765, 3.248, 11.073], [9.175, 9.856, 4.625], [4.594, 1.958, 10.49], [8.06, 0.852, 2.712], [1.928, 8.326, 5.352], [3.639, 4.517, 9.213], [9.65, 1.967, 9.46]], "O": [[1.008, 0.577, 3.814], [9.586, 8.585, 10.857], [0.855, 3.171, 7.014], [3.257, 5.31, 4.714], [8.099, 6.122, 10.698], [6.296, 0.951, 9.93], [2.062, 3.611, 9.277], [2.441, 7.557, 10.758], [10.307, 9.837, 3.343], [2.383, 1.766, 5.57], [6.702, 5.757, 8.426], [7.18, 8.871, 9.909], [7.391, 6.926, 6.076], [2.791, 6.482, 1.898], [0.477, 10.816, 1.365], [9.821, 1.207, 2.705], [5.427, 6.573, 3.691], [2.433, 2.756, 3.222], [1.309, 0.088, 8.221], [5.393, 5.387, 6.133], [4.742, 3.153, 9.001], [1.588, 5.028, 0.157], [9.417, 8.259, 5.354], [3.792, 0.741, 9.224], [9.689, 1.331, 7.824], [0.427, 2.676, 0.961], [9.682, 10.72, 6.1], [0.189, 7.248, 1.597], [9.291, 5.629, 4.787], [4.882, 10.39, 6.738], [5.403, 3.934, 3.941], [1.55, 7.82, 3.767], [3.335, 8.843, 8.345], [4.13, 5.596, 10.665], [4.697, 8.732, 10.624], [9.07, 4.259, 7.04], [2.9, 5.907, 8.297], [7.875, 3.398, 4.879], [4.624, 0.647, 0.745], [1.216, 7.103, 6.519], [3.441, 2.977, 0.321], [9.151, 7.461, 8.461], [5.997, 2.859, 0.445], [5.706, 1.881, 5.65], [1.035, 9.733, 5.922], [7.849, 7.502, 3.502], [0.317, 5.459, 8.313], [3.637, 8.435, 5.68], [6.616, 1.791, 3.257], [9.214, 9.946, 8.502], [0.803, 5.258, 3.292], [7.811, 10.742, 3.957], [6.58, 7.496, 1.344], [2.289, 10.011, 10.354], [10.627, 3.411, 9.391], [1.636, 1.339, 10.505], [8.229, 2.736, 10.13], [7.613, 0.761, 0.989], [0.823, 7.901, 8.908], [10.494, 3.343, 4.819], [3.832, 0.595, 3.594], [5.458, 7.794, 7.491], [9.074, 4.843, 1.897], [10.055, 0.678, 10.494], [7.298, 0.228, 7.186], [5.716, 9.223, 3.096]], "Si": [[9.222, 4.118, 5.482], [2.471, 1.346, 4.022], [7.15, 1.915, 10.99], [3.262, 8.745, 9.952], [0.688, 3.863, 8.425], [6.222, 6.425, 7.055], [4.818, 5.375, 4.604], [4.329, 8.889, 7.046], [6.437, 2.799, 4.558], [2.267, 0.293, 9.46], [10.99, 0.01, 2.821], [8.71, 8.655, 9.48], [6.257, 7.724, 2.91], [8.489, 7.0, 4.942], [1.325, 6.677, 2.688], [8.82, 0.024, 7.447], [2.772, 6.078, 0.331], [1.466, 6.635, 8.077]], "Y": [[10.767, 8.713, 7.195], [4.497, 2.369, 2.114], [10.562, 3.687, 2.564], [6.006, 10.25, 0.338], [8.948, 5.253, 8.93], [0.501, 8.773, 0.074], [1.638, 4.036, 5.035], [5.456, 1.23, 7.77], [6.135, 6.868, 10.347], [0.565, 0.857, 6.423], [8.937, 6.802, 1.366], [5.562, 10.831, 4.625]]}}, "structure_relaxed_by_dft": {"cubic_cell_side_angstrom": 11.131, "positions_angstrom": {"Al": [[0.166, 1.08, 0.316], [1.741, 3.227, 11.038], [9.197, 9.833, 4.624], [4.573, 1.922, 10.461], [8.037, 0.834, 2.716], [1.945, 8.323, 5.326], [3.646, 4.497, 9.212], [9.608, 1.988, 9.43]], "O": [[1.002, 0.59, 3.812], [9.584, 8.596, 10.844], [0.86, 3.139, 6.995], [3.256, 5.316, 4.729], [8.106, 6.12, 10.681], [6.263, 0.936, 9.911], [2.072, 3.595, 9.244], [2.449, 7.549, 10.78], [10.304, 9.808, 3.319], [2.411, 1.726, 5.578], [6.721, 5.758, 8.4], [7.173, 8.856, 9.908], [7.36, 7.041, 6.067], [2.788, 6.406, 1.904], [0.486, 10.824, 1.355], [9.796, 1.201, 2.705], [5.416, 6.581, 3.663], [2.46, 2.733, 3.23], [1.222, 11.126, 8.212], [5.439, 5.392, 6.095], [4.748, 3.141, 8.986], [1.567, 5.013, 0.115], [9.467, 8.246, 5.362], [3.733, 0.749, 9.179], [9.655, 1.358, 7.8], [0.419, 2.673, 0.97], [9.686, 10.716, 6.087], [0.192, 7.203, 1.598], [9.241, 5.616, 4.819], [4.877, 10.378, 6.749], [5.402, 3.946, 3.911], [1.57, 7.799, 3.749], [3.293, 8.842, 8.322], [4.128, 5.578, 10.65], [4.689, 8.713, 10.575], [9.059, 4.224, 7.053], [2.919, 5.896, 8.293], [7.865, 3.363, 4.877], [4.594, 0.606, 0.73], [1.248, 7.135, 6.521], [3.411, 2.936, 0.304], [9.169, 7.478, 8.446], [5.97, 2.832, 0.45], [5.657, 1.904, 5.637], [1.06, 9.739, 5.871], [7.848, 7.517, 3.51], [0.338, 5.444, 8.264], [3.656, 8.432, 5.654], [6.594, 1.766, 3.259], [9.184, 9.963, 8.482], [0.798, 5.226, 3.309], [7.82, 10.708, 3.964], [6.584, 7.509, 1.332], [2.275, 9.998, 10.353], [10.619, 3.41, 9.383], [1.561, 1.347, 10.433], [8.185, 2.74, 10.102], [7.59, 0.751, 0.998], [0.844, 7.874, 8.931], [10.479, 3.325, 4.823], [3.837, 0.549, 3.591], [5.418, 7.774, 7.522], [9.024, 4.839, 1.936], [9.974, 0.7, 10.486], [7.277, 0.239, 7.113], [5.717, 9.24, 3.053]], "Si": [[9.201, 4.092, 5.491], [2.488, 1.314, 4.026], [7.126, 1.893, 10.971], [3.239, 8.729, 9.933], [0.695, 3.848, 8.4], [6.225, 6.445, 7.041], [4.819, 5.38, 4.583], [4.314, 8.882, 7.043], [6.415, 2.8, 4.542], [2.215, 0.274, 9.424], [10.977, 0.016, 2.815], [8.704, 8.669, 9.463], [6.261, 7.732, 2.9], [8.494, 7.02, 4.957], [1.326, 6.638, 2.694], [8.797, 0.045, 7.414], [2.761, 6.051, 0.325], [1.485, 6.626, 8.064]], "Y": [[10.817, 8.768, 7.228], [4.483, 2.334, 2.096], [10.518, 3.672, 2.574], [5.985, 10.179, 0.392], [8.959, 5.276, 8.917], [0.504, 8.764, 0.117], [1.66, 4.002, 5.022], [5.441, 1.253, 7.755], [6.136, 6.853, 10.32], [0.564, 0.867, 6.396], [8.926, 6.794, 1.371], [5.573, 10.808, 4.641]]}}, "run_times": ["melt and quench on the learned potential PET-MAD-S 1.6 (with VASP's single points, to correct its pressure), 6 runs (96 to 104 atoms): 6,535 to 7,259 s each on 4 vCPUs (AMD EPYC).", "r²SCAN+rVV10 relaxation in VASP, 6 runs (96 to 104 atoms): 209 to 624 s each on 16 vCPUs (Intel Xeon).", "r²SCAN response to a field in VASP, 4 runs (96 to 104 atoms): 952 to 1,235 s each on 16 vCPUs (AMD EPYC, Intel Xeon).", "r²SCAN+rVV10 force constants in VASP, 4 runs (96 to 104 atoms): 425 to 654 s each on 16 vCPUs (AMD EPYC, Intel Xeon).", "r²SCAN+rVV10 elastic constants in VASP, 6 runs (96 to 104 atoms): 608 to 1,483 s each on 16 vCPUs (AMD EPYC, Intel Xeon).", "HSE06 levels in VASP, 4 runs (96 to 104 atoms): 157 to 286 s each on 16 vCPUs (AMD EPYC, Intel Xeon).", "r²SCAN optical spectrum in VASP, 4 runs (96 to 104 atoms): 410 to 914 s each on 16 vCPUs (AMD EPYC, Intel Xeon)."]}